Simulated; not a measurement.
{"material": "amorphous Al₈₀B₁₀Si₁₀ oxide", "family": "silicate glasses and oxynitrides", "design": {"base": "Al", "second": "Si", "second_percent": 10, "third": "B", "third_percent": 10, "fourth": null, "fourth_percent": 0, "nitrogen": 0}, "nominal_atomic_percent": {"Al": 31.37, "B": 3.92, "O": 60.78, "Si": 3.92}, "method": "One cell of this glass, which learned potentials quenched from the melt and DFT then relaxed. One cell's values scatter about the glass's. Springs kept the hot anions from pairing. So fast a quench leaves more disorder than a real glass has, and the composition may really crystallise or unmix. VASP then calculated the cells in r²SCAN+rVV10 at one k-point, without spin. A cell counts as relaxed if no force is over 0.15 eV/Å. A learned potential proposes how the ions follow a strain or a field, and directions in which it slides are pinned. That can leave one cell's modulus a fifth too high. The moduli are Voigt's averages, an upper bound. Neighbours are counted within 1.32 times the cation's usual distance to its three nearest anions, and their means are over the cations. The mean bond length averages each kind of bond's median. The formation energy is from the elements' crystals and molecules, whose runs had their own cutoff and k-meshes, with no correction. The electrons' responses are plain r²SCAN's. The spectrum is of independent electrons on a finer mesh, with the empty bands raised by HSE06's shift. Tauc's line is fitted where α is 30,000 to 200,000 per cm, and no gap is given where it ends well below the cells' lowest transitions. The index is at 633 nm, from ε∞ in a finite field, with that spectrum's dispersion.", "check_against_measurements": {"summary": "Against measurements on dense films and bulk glasses of oxides and oxynitrides, this method's mean error, and its root-mean-square error in a change, were: density 1% low and 5% (45 cases); Young's modulus 18% low and 21% (29 cases); index 1% high and 3% (34 cases); dielectric constant κ 3% low and 37% (76 cases); Tauc gap 13% low and 23% (31 cases, and 1 with no value). Over amorphous materials of all sorts, they were 1% high and 2% for 50 bond lengths, and 1% high and 13% for 53 coordination numbers. No formation energy or thermal conductivity was compared.", "properties": {"density": {"bar": "met", "least_change_taken_as_resolved": "12%"}, "Young's modulus": {"bar": "missed, with an error in a change of 21% (23% among films), against a bar of 11% and 64% for predicting no change", "least_change_taken_as_resolved": "26%"}, "refractive index": {"bar": "missed, with an error in a change of 4.1% among films, against a bar of 3.5% and 19% for predicting no change", "least_change_taken_as_resolved": "7%"}, "dielectric constant κ": {"bar": "missed, with an error in a change of 37% (45% among films), against a bar of 15% and 90% for predicting no change", "least_change_taken_as_resolved": "45%"}, "Tauc gap": {"bar": "missed, with an error in a change of 23%, against a bar of 9% and 39% for predicting no change", "least_change_taken_as_resolved": "26%"}, "mean bond length": {"bar": "missed, with an error in a change of 2.7% among films, against a bar of 2% and 22% for predicting no change", "least_change_taken_as_resolved": "4%"}, "mean coordination number": {"bar": "missed, with an error in a change of 13% (15% among films), against a bar of 10% and 69% for predicting no change", "least_change_taken_as_resolved": "17%"}}}, "atoms_in_the_cell": {"Al": 32, "B": 4, "O": 62, "Si": 4}, "density_g_per_cm3": 2.954, "youngs_modulus_gpa": 150.752, "mean_coordination": 4.4, "mean_bond_length_angstrom": 1.77, "formation_energy_ev_per_atom": -3.128, "static_dielectric_constant": 6.894, "refractive_index": 1.633, "tauc_gap_ev": 5.977, "bulk_modulus_gpa": 114.67, "shear_modulus_gpa": 58.846, "electronic_dielectric_constant": 2.63, "hse06_gap_between_levels_at_gamma_ev": 5.655, "failures": [], "structure_from_the_learned_potential": {"cubic_cell_side_angstrom": 10.425, "positions_angstrom": {"Al": [[6.507, 4.808, 4.292], [2.096, 7.176, 1.527], [0.342, 2.977, 1.68], [4.539, 2.838, 8.48], [0.5, 4.598, 6.81], [10.156, 7.2, 6.797], [8.749, 0.516, 0.686], [3.907, 5.358, 2.993], [7.42, 2.869, 9.231], [0.283, 9.707, 7.832], [7.795, 7.619, 4.974], [0.999, 5.392, 4.026], [2.81, 0.754, 4.587], [3.725, 4.706, 5.735], [5.981, 0.067, 9.272], [6.434, 10.052, 2.083], [7.753, 7.123, 2.378], [7.651, 0.087, 6.611], [7.722, 7.933, 8.047], [8.807, 10.413, 3.997], [9.623, 7.98, 10.158], [10.3, 8.077, 2.762], [8.148, 2.853, 5.849], [6.78, 6.119, 10.061], [3.385, 8.421, 9.163], [0.182, 2.536, 4.657], [6.233, 5.007, 7.244], [2.582, 0.4, 8.987], [3.567, 0.598, 1.607], [0.899, 10.342, 1.081], [9.703, 1.853, 8.268], [1.775, 2.391, 7.196]], "B": [[4.865, 6.905, 7.301], [5.692, 1.021, 4.791], [0.939, 9.307, 5.058], [1.03, 6.037, 9.222]], "O": [[2.526, 0.964, 2.907], [3.252, 7.932, 0.394], [4.146, 3.713, 10.105], [8.245, 10.331, 2.357], [6.911, 9.58, 7.955], [9.266, 0.371, 7.26], [0.422, 8.754, 6.229], [2.694, 5.363, 1.443], [2.703, 5.324, 4.312], [9.093, 1.601, 4.63], [9.141, 7.791, 1.421], [6.172, 6.824, 7.875], [5.441, 7.078, 0.131], [4.836, 4.367, 4.345], [6.405, 8.237, 2.128], [6.735, 1.406, 5.78], [6.959, 0.008, 0.317], [4.407, 1.126, 5.204], [4.3, 9.98, 9.132], [6.846, 3.222, 0.672], [9.342, 3.851, 1.202], [3.189, 1.847, 8.125], [8.191, 2.673, 7.618], [5.926, 1.858, 8.949], [7.555, 3.861, 3.24], [0.352, 5.989, 5.591], [1.234, 8.802, 1.826], [7.165, 4.372, 5.874], [4.773, 1.803, 1.328], [6.846, 4.622, 8.963], [4.657, 9.63, 1.592], [0.951, 0.924, 8.224], [0.391, 3.23, 7.983], [9.8, 3.656, 5.729], [6.776, 6.517, 4.025], [9.968, 9.797, 10.389], [0.704, 6.886, 10.229], [4.801, 3.939, 7.212], [10.424, 9.55, 4.023], [5.064, 4.527, 1.921], [1.543, 1.737, 5.488], [7.822, 9.421, 5.191], [8.358, 7.148, 6.554], [0.898, 6.622, 2.806], [2.123, 5.207, 9.31], [0.63, 3.652, 3.351], [7.467, 5.668, 1.298], [6.088, 0.539, 3.599], [2.222, 4.051, 6.529], [2.225, 9.59, 5.012], [9.657, 8.334, 8.297], [0.324, 5.97, 8.028], [10.304, 1.269, 1.627], [8.96, 7.447, 3.735], [8.766, 1.804, 9.819], [1.898, 9.189, 8.606], [8.056, 7.202, 9.594], [3.805, 7.435, 7.845], [4.844, 6.103, 6.205], [3.967, 7.124, 2.576], [1.658, 3.168, 0.563], [2.366, 0.49, 0.304]], "Si": [[2.606, 4.371, 0.179], [5.193, 3.271, 1.0], [4.789, 7.929, 1.386], [7.877, 4.129, 1.702]]}}, "structure_relaxed_by_dft": {"cubic_cell_side_angstrom": 10.417, "positions_angstrom": {"Al": [[6.505, 4.794, 4.279], [2.097, 7.169, 1.53], [0.352, 2.967, 1.679], [4.544, 2.836, 8.468], [0.502, 4.597, 6.806], [10.149, 7.198, 6.784], [8.733, 0.516, 0.687], [3.905, 5.358, 2.995], [7.419, 2.867, 9.225], [0.278, 9.701, 7.837], [7.776, 7.609, 4.967], [0.994, 5.38, 4.021], [2.814, 0.754, 4.6], [3.72, 4.69, 5.724], [5.973, 0.065, 9.263], [6.42, 10.058, 2.082], [7.741, 7.122, 2.374], [7.646, 0.088, 6.612], [7.716, 7.919, 8.04], [8.8, 10.397, 3.993], [9.609, 7.966, 10.148], [10.288, 8.062, 2.756], [8.148, 2.855, 5.845], [6.77, 6.108, 10.054], [3.377, 8.416, 9.159], [0.188, 2.518, 4.653], [6.228, 5.008, 7.233], [2.579, 0.402, 8.985], [3.554, 0.61, 1.614], [0.886, 10.325, 1.064], [9.699, 1.856, 8.269], [1.771, 2.39, 7.205]], "B": [[4.849, 6.903, 7.284], [5.69, 1.029, 4.792], [0.947, 9.295, 5.048], [1.034, 6.035, 9.215]], "O": [[2.534, 1.004, 2.924], [3.247, 7.923, 0.396], [4.155, 3.717, 10.09], [8.235, 10.329, 2.355], [6.904, 9.569, 7.954], [9.255, 0.365, 7.272], [0.427, 8.755, 6.227], [2.697, 5.359, 1.443], [2.698, 5.319, 4.309], [9.092, 1.588, 4.633], [9.127, 7.786, 1.416], [6.164, 6.821, 7.859], [5.444, 7.085, 0.129], [4.835, 4.351, 4.338], [6.395, 8.241, 2.131], [6.743, 1.409, 5.777], [6.946, 0.011, 0.316], [4.407, 1.125, 5.225], [4.293, 9.973, 9.122], [6.85, 3.22, 0.67], [9.356, 3.862, 1.197], [3.184, 1.854, 8.137], [8.189, 2.673, 7.615], [5.926, 1.854, 8.941], [7.562, 3.849, 3.235], [0.348, 5.985, 5.581], [1.228, 8.795, 1.821], [7.164, 4.372, 5.867], [4.765, 1.807, 1.319], [6.838, 4.619, 8.955], [4.643, 9.633, 1.593], [0.951, 0.928, 8.222], [0.389, 3.237, 7.989], [9.803, 3.647, 5.723], [6.77, 6.502, 4.007], [9.949, 9.785, 10.368], [0.704, 6.882, 10.226], [4.802, 3.936, 7.198], [10.413, 9.536, 4.016], [5.063, 4.531, 1.92], [1.539, 1.719, 5.504], [7.811, 9.412, 5.19], [8.348, 7.137, 6.543], [0.895, 6.611, 2.802], [2.128, 5.2, 9.301], [0.633, 3.643, 3.35], [7.46, 5.663, 1.296], [6.078, 0.559, 3.59], [2.223, 4.042, 6.523], [2.236, 9.569, 4.985], [9.645, 8.319, 8.287], [0.336, 5.975, 8.014], [10.297, 1.263, 1.623], [8.947, 7.443, 3.733], [8.763, 1.805, 9.821], [1.887, 9.182, 8.607], [8.051, 7.181, 9.583], [3.793, 7.425, 7.847], [4.828, 6.1, 6.188], [3.957, 7.126, 2.582], [1.673, 3.156, 0.566], [2.357, 0.488, 0.309]], "Si": [[2.615, 4.365, 0.179], [5.196, 3.274, 1.0], [4.782, 7.934, 1.389], [7.885, 4.127, 1.696]]}}, "run_times": ["melt and quench on the learned potential PET-MAD-S 1.6 (with VASP's single points, to correct its pressure), 6 runs (102 atoms): 4,654 to 7,588 s each on 4 vCPUs (AMD EPYC, Intel Xeon).", "r²SCAN+rVV10 relaxation in VASP, 6 runs (102 atoms): 161 to 585 s each on 16 vCPUs (AMD EPYC, Intel Xeon).", "r²SCAN response to a field in VASP, 4 runs (102 atoms): 647 to 966 s each on 16 vCPUs (AMD EPYC, Intel Xeon).", "r²SCAN+rVV10 force constants in VASP, 4 runs (102 atoms): 409 to 710 s each on 16 vCPUs (AMD EPYC, Intel Xeon).", "r²SCAN+rVV10 elastic constants in VASP, 6 runs (102 atoms): 521 to 1,031 s each on 16 vCPUs (AMD EPYC, Intel Xeon).", "HSE06 levels in VASP, 4 runs (102 atoms): 120 to 138 s each on 16 vCPUs (AMD EPYC, Intel Xeon).", "r²SCAN optical spectrum in VASP, 4 runs (102 atoms): 317 to 474 s each on 16 vCPUs (Intel Xeon)."]}